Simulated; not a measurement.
{"formula": "CaIrAl", "space_group": "Pbcm", "property": "orbital make-up of the electronic states", "method": {"name": "r²SCAN, with Löwdin's projections of the states", "program": "our DFT code", "known_error": "In our tests on 61 crystals, our DFT code and VASP agreed within 0.05 eV on a centre and 1 point on a share nine times in ten, but another choice of orbitals often changes a share by 10 to 60% of itself, and typically moves a centre by 0.1 eV, or by 0.3 for an early metal's d and 0.7 for a metal's p."}, "notes": ["Our DFT code projects the states on free atoms' orbitals, made orthogonal by Löwdin's method, and our own script averages over energy, so counts and shares are approximate.", "A shell's centre is the mean energy of the middle 80% of its filled states, over all its element's atoms, and its marks are the means around their 10% and 90% points. Its count includes its share of the bonds, so a formally empty shell has one too.", "Energies are from the Fermi level, and states are counted down to −12 eV, or −17 for Al 3p. A shell may have gaps between its marks, so its centre is a mean and needn't be a level. Weight in a distant band can pull a mark far out, and the centre too.", "Densities of states are of both spins, and are converged to about 5%, except beside narrow peaks and in dips. Those at the Fermi level are averaged over about 0.1 eV, so beside a steep edge they take in its tail.", "The rest of the states lies in shells that aren't named, such as most elements' outer s, or in no orbital, as between the atoms. Most metals' empty p shells aren't projected on, so their neighbours' counts and shares take in part of that weight.", "The empty d shell of Ca is projected on for the shares, and not for the counts.", "The d shell of Ca is wide enough to take in part of the neighbours' states, so its weight at the Fermi level can be too high.", "These states are calculated without spin–orbit coupling, which would split Ir 5d."], "structure": {"cell": {"a": 5.732, "b": 7.484, "c": 5.653}, "sites": [["Ca", "4d", 0.131, 0.0995, 0.25], ["Ir", "4d", 0.3712, 0.4822, 0.25], ["Al", "4c", 0.5903, 0.25, 0]], "relaxed_in": "r²SCAN", "starting_structure": "a calculated one, made by putting other elements into a structure from the Materials Project or the Crystallography Open Database and relaxing it with the learned potential PET-OMat"}, "values": {"filled_shells": {"Ir 5d": {"electrons_per_atom": 8.5, "centre_eV": -2.48, "lower_mark_eV": -4.2, "upper_mark_eV": -1.1}, "Al 3p": {"electrons_per_atom": 2.3, "centre_eV": -3.43, "lower_mark_eV": -6.4, "upper_mark_eV": -0.7}}, "states_at_the_fermi_level_per_eV_per_atom": 0.38, "mean_states_per_eV_per_atom_in_ranges_from_the_fermi_level": {"−1.5 to 0 eV": 0.65, "−0.3 to 0 eV": 0.34, "0 to 0.3 eV": 0.48, "0 to 1.5 eV": 0.44}, "shares_at_the_fermi_level_percent": {"Al 3p": 33, "Ir 5d": 31, "Ca 3d": 18, "the rest": 19}, "states_at_the_fermi_level_per_eV_per_atom_of_its_element": {"Ca 3d": 0.2, "Ir 5d": 0.35, "Al 3p": 0.38}}, "ground_state": {"method": "r²SCAN", "program": "our DFT code", "energy_above_hull_meV_per_atom": 35, "magnetic_order": "none"}, "notes_on_the_results": {"notes": ["Within 1.5 eV of the Fermi level the density of states, per eV and atom and averaged over about 0.1 eV, is highest (1.34) at −1.35 eV. Within 1.5 eV of the Fermi level it is lowest (0.12) at the upper end of that range.", "The remaining notes are on the crystal's structure and ground state.", "The crystal lies 35 meV per atom above another structure of this formula, one from our own calculations in space group P4/nmm."]}, "run_times": {"this_property": ["Our DFT code, r²SCAN single point with density of states, 2 runs (12 atoms, 210 k-points, 1,296-point k-mesh for the density of states): 29 to 35 s each on 16 vCPUs (AMD EPYC).", "Of these, the runs added for the analysis of the shells (methods run: r²SCAN) used 9.3 vCPU-minutes.", "Of these, the runs added for the analysis of the Fermi level (methods run: r²SCAN) used 7.7 vCPU-minutes.", "A calculation may also rest on runs that weren't added for it."]}}